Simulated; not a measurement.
{"material": "amorphous Ti₀.₈Nb₀.₂O₂.₁ on GaN", "family": "amorphous insulators on GaN and silicon carbide", "design": {"channel": "GaN", "host": "Ti", "guest": "Nb", "share": 0.2, "nitrogen": 0}, "what": "one periodic stack of amorphous Ti₀.₈Nb₀.₂O₂.₁ and GaN(0001), with two interfaces", "formula": "Ga120Nb6Ti24H18N120O72", "method": "Quenched from the melt with the learned potential PET-MAD, and partly relaxed in r²SCAN with the channel's inner planes held. The barriers use this stack's line-up, HSE06 edges for the channel, and dielectric-dependent PBE0 edges for the vibrating glass. The channel is two mirrored halves, whose backs are capped with hydrogen and face each other across a gap.", "check_against_measurements": {"summary": "Barriers for holes were compared with 18 photoemission values from three groups, mostly of simple oxides on GaN. A change of insulator within one group's values was 0.63 eV off, against 1.03 eV for predicting no change, but among the metal oxides alone it was hardly better than predicting no change. Barriers for electrons failed the same check (1.6 eV off, no better than no change), and oxynitrides, the interface's own dipole and the other properties are unchecked.", "properties": {"barrier for holes": {"bar": "missed, with an error in a change of 0.63 eV, where 0.5 was allowed and predicting no change gives 1.03", "least_change_taken_as_resolved": "0.65 eV"}}, "failed": {"barrier for electrons": "an error in a change of 1.63 eV, against a bar of 0.50 and 1.60 for predicting no change"}}, "known_limit": "Against 12 measured cases on GaN and SiC, ten of this method's conduction edges were within about 0.8 eV, as often high as low. MgO's was about 3 eV too low, and that of an oxide of Al and Ti 1.5 eV too high. So a change in the barrier for electrons between insulators was no better than predicting none.", "caveats": ["By our own rule, a cell is partly crystallised if its cations' strongest Bragg peak is over half a perfect crystal's. Glassy ones have 0.15 to 0.4 of it, and some lie between.", "The hybrid's gaps of these glasses can miss those of real films by about 2 eV either way. Silica's is 9.9 eV against a measured 8.9 (Afanas'ev and Stesmans, 2000), and MgO's barriers on GaN are 2.3 eV for holes and 0.1 for electrons, against a measured 1.2 and 2.8 (Supardan and colleagues, 2019)."], "against_photoemission": "This very pair wasn't compared. In the check's TiO₂ on GaN, the insulator's conduction edge over the channel's valence edge is 0.53 eV above one group's measured value, and the barrier for holes is 0.34 eV above one group's measured value. This design may miss by another amount.", "quench_ps": 13.8, "partly_crystallised": false, "strongest_bragg_peak_of_the_cations": 0.315, "barriers_ev": {"electrons": 0.87, "holes": 0.645}, "r2scan_gap_at_one_k_point_ev": 2.427, "largest_force_left_ev_angstrom": 0.191, "structure_from_learned_potential": {"lattice_angstrom": [[9.567, 5.524, 0.0], [-9.567, 5.524, 0.0], [0.0, 0.0, 43.551]], "sites_fractional": [["Ga", 0.9964, 0.4957, 0.6421], ["Ga", 0.1655, 0.8273, 0.6435], ["Ga", 0.9964, 0.9895, 0.6453], ["Ga", 0.1665, 0.3319, 0.6428], ["Ga", 0.3282, 0.6619, 0.6443], ["Ga", 0.3317, 0.1673, 0.6447], ["Ga", 0.4987, 0.5016, 0.6436], ["Ga", 0.6646, 0.834, 0.6438], ["Ga", 0.5056, 0.0008, 0.6444], ["Ga", 0.6626, 0.3309, 0.6457], ["Ga", 0.8283, 0.6608, 0.6421], ["Ga", 0.8367, 0.1657, 0.643], ["N", 0.1647, 0.6628, 0.6284], ["N", 0.3349, 0.9991, 0.6314], ["N", 0.1603, 0.1592, 0.6302], ["N", 0.3316, 0.4989, 0.6283], ["N", 0.4958, 0.8288, 0.6299], ["N", 0.4977, 0.3334, 0.6298], ["N", 0.6638, 0.6672, 0.6285], ["N", 0.8347, 0.9971, 0.6292], ["N", 0.67, 0.1692, 0.6293], ["N", 0.8284, 0.4947, 0.6293], ["N", 0.9991, 0.8274, 0.6289], ["N", 0.0002, 0.3317, 0.6283], ["Ga", 0.1668, 0.6662, 0.5841], ["Ga", 0.334, 0.0, 0.5854], ["Ga", 0.1655, 0.1653, 0.585], ["Ga", 0.3333, 0.5003, 0.5843], ["Ga", 0.4993, 0.8324, 0.5849], ["Ga", 0.5, 0.3336, 0.585], ["Ga", 0.6658, 0.6668, 0.5842], ["Ga", 0.834, 0.9996, 0.5846], ["Ga", 0.6674, 0.1676, 0.5848], ["Ga", 0.8321, 0.4987, 0.5845], ["Ga", 0.0, 0.8329, 0.5844], ["Ga", 0.0001, 0.333, 0.5841], ["N", 0.0, 0.5, 0.5699], ["N", 0.1667, 0.8333, 0.5699], ["N", 0.0, 0.0, 0.5699], ["N", 0.1667, 0.3333, 0.5699], ["N", 0.3333, 0.6667, 0.5699], ["N", 0.3333, 0.1667, 0.5699], ["N", 0.5, 0.5, 0.5699], ["N", 0.6667, 0.8333, 0.5699], ["N", 0.5, 0.0, 0.5699], ["N", 0.6667, 0.3333, 0.5699], ["N", 0.8333, 0.6667, 0.5699], ["N", 0.8333, 0.1667, 0.5699], ["Ga", 0.0, 0.5, 0.525], ["Ga", 0.1667, 0.8333, 0.525], ["Ga", 0.0, 0.0, 0.525], ["Ga", 0.1667, 0.3333, 0.525], ["Ga", 0.3333, 0.6667, 0.525], ["Ga", 0.3333, 0.1667, 0.525], ["Ga", 0.5, 0.5, 0.525], ["Ga", 0.6667, 0.8333, 0.525], ["Ga", 0.5, 0.0, 0.525], ["Ga", 0.6667, 0.3333, 0.525], ["Ga", 0.8333, 0.6667, 0.525], ["Ga", 0.8333, 0.1667, 0.525], ["N", 0.1667, 0.6667, 0.5103], ["N", 0.3333, 1.0, 0.5103], ["N", 0.1667, 0.1667, 0.5103], ["N", 0.3333, 0.5, 0.5103], ["N", 0.5, 0.8333, 0.5103], ["N", 0.5, 0.3333, 0.5103], ["N", 0.6667, 0.6667, 0.5103], ["N", 0.8333, 1.0, 0.5103], ["N", 0.6667, 0.1667, 0.5103], ["N", 0.8333, 0.5, 0.5103], ["N", 0.0, 0.8333, 0.5103], ["N", 1.0, 0.3333, 0.5103], ["Ga", 0.1667, 0.6667, 0.4653], ["Ga", 0.3333, 1.0, 0.4653], ["Ga", 0.1667, 0.1667, 0.4653], ["Ga", 0.3333, 0.5, 0.4653], ["Ga", 0.5, 0.8333, 0.4653], ["Ga", 0.5, 0.3333, 0.4653], ["Ga", 0.6667, 0.6667, 0.4653], ["Ga", 0.8333, 1.0, 0.4653], ["Ga", 0.6667, 0.1667, 0.4653], ["Ga", 0.8333, 0.5, 0.4653], ["Ga", 0.0, 0.8333, 0.4653], ["Ga", 1.0, 0.3333, 0.4653], ["N", 0.0, 0.5, 0.4506], ["N", 0.1667, 0.8333, 0.4506], ["N", 0.0, 0.0, 0.4506], ["N", 0.1667, 0.3333, 0.4506], ["N", 0.3333, 0.6667, 0.4506], ["N", 0.3333, 0.1667, 0.4506], ["N", 0.5, 0.5, 0.4506], ["N", 0.6667, 0.8333, 0.4506], ["N", 0.5, 0.0, 0.4506], ["N", 0.6667, 0.3333, 0.4506], ["N", 0.8333, 0.6667, 0.4506], ["N", 0.8333, 0.1667, 0.4506], ["Ga", 0.0, 0.5, 0.4057], ["Ga", 0.1667, 0.8333, 0.4057], ["Ga", 0.0, 0.0, 0.4057], ["Ga", 0.1667, 0.3333, 0.4057], ["Ga", 0.3333, 0.6667, 0.4057], ["Ga", 0.3333, 0.1667, 0.4057], ["Ga", 0.5, 0.5, 0.4057], ["Ga", 0.6667, 0.8333, 0.4057], ["Ga", 0.5, 0.0, 0.4057], ["Ga", 0.6667, 0.3333, 0.4057], ["Ga", 0.8333, 0.6667, 0.4057], ["Ga", 0.8333, 0.1667, 0.4057], ["N", 0.1667, 0.6667, 0.391], ["N", 0.3333, 1.0, 0.391], ["N", 0.1667, 0.1667, 0.391], ["N", 0.3333, 0.5, 0.391], ["N", 0.5, 0.8333, 0.391], ["N", 0.5, 0.3333, 0.391], ["N", 0.6667, 0.6667, 0.391], ["N", 0.8333, 1.0, 0.391], ["N", 0.6667, 0.1667, 0.391], ["N", 0.8333, 0.5, 0.391], ["N", 0.0, 0.8333, 0.391], ["N", 1.0, 0.3333, 0.391], ["H", 0.3333, 1.0, 0.3676], ["H", 0.1667, 0.1667, 0.3676], ["H", 0.3333, 0.5, 0.3676], ["H", 0.5, 0.8333, 0.3676], ["H", 0.6667, 0.6667, 0.3676], ["H", 0.6667, 0.1667, 0.3676], ["H", 0.8333, 0.5, 0.3676], ["H", 0.0, 0.8333, 0.3676], ["H", 1.0, 0.3333, 0.3676], ["Ga", 0.0056, 0.504, 0.9991], ["Ga", 0.1682, 0.8364, 0.001], ["Ga", 0.0083, 0.0047, 0.9998], ["Ga", 0.1732, 0.3406, 0.0009], ["Ga", 0.3361, 0.6702, 0.0014], ["Ga", 0.3388, 0.1749, 0.0005], ["Ga", 0.5011, 0.506, 0.0026], ["Ga", 0.67, 0.8382, 0.9978], ["Ga", 0.5048, 0.0074, 0.0004], ["Ga", 0.6704, 0.3373, 0.0019], ["Ga", 0.8369, 0.6725, 0.0025], ["Ga", 0.8363, 0.1742, 0.9998], ["N", 0.1697, 0.6705, 0.0152], ["N", 0.336, 0.0049, 0.0139], ["N", 0.1702, 0.172, 0.0152], ["N", 0.3358, 0.5053, 0.0166], ["N", 0.504, 0.8392, 0.0139], ["N", 0.505, 0.3401, 0.016], ["N", 0.669, 0.6735, 0.015], ["N", 0.8386, 0.0054, 0.0126], ["N", 0.6707, 0.1713, 0.016], ["N", 0.8391, 0.5049, 0.0143], ["N", 0.0044, 0.8391, 0.0162], ["N", 0.004, 0.3376, 0.0148], ["Ga", 0.1667, 0.6667, 0.0597], ["Ga", 0.3337, 0.0006, 0.0593], ["Ga", 0.167, 0.1672, 0.0597], ["Ga", 0.3332, 0.5003, 0.0605], ["Ga", 0.501, 0.8342, 0.0591], ["Ga", 0.5004, 0.3339, 0.0602], ["Ga", 0.6668, 0.668, 0.0598], ["Ga", 0.8342, 0.0006, 0.0586], ["Ga", 0.6674, 0.167, 0.0602], ["Ga", 0.8347, 0.5005, 0.0596], ["Ga", 0.0011, 0.8346, 0.0602], ["Ga", 0.0005, 0.3339, 0.0594], ["N", 0.0, 0.5, 0.0743], ["N", 0.1667, 0.8333, 0.0743], ["N", 0.0, 0.0, 0.0743], ["N", 0.1667, 0.3333, 0.0743], ["N", 0.3333, 0.6667, 0.0743], ["N", 0.3333, 0.1667, 0.0743], ["N", 0.5, 0.5, 0.0743], ["N", 0.6667, 0.8333, 0.0743], ["N", 0.5, 0.0, 0.0743], ["N", 0.6667, 0.3333, 0.0743], ["N", 0.8333, 0.6667, 0.0743], ["N", 0.8333, 0.1667, 0.0743], ["Ga", 0.0, 0.5, 0.1193], ["Ga", 0.1667, 0.8333, 0.1193], ["Ga", 0.0, 0.0, 0.1193], ["Ga", 0.1667, 0.3333, 0.1193], ["Ga", 0.3333, 0.6667, 0.1193], ["Ga", 0.3333, 0.1667, 0.1193], ["Ga", 0.5, 0.5, 0.1193], ["Ga", 0.6667, 0.8333, 0.1193], ["Ga", 0.5, 0.0, 0.1193], ["Ga", 0.6667, 0.3333, 0.1193], ["Ga", 0.8333, 0.6667, 0.1193], ["Ga", 0.8333, 0.1667, 0.1193], ["N", 0.1667, 0.6667, 0.134], ["N", 0.3333, 1.0, 0.134], ["N", 0.1667, 0.1667, 0.134], ["N", 0.3333, 0.5, 0.134], ["N", 0.5, 0.8333, 0.134], ["N", 0.5, 0.3333, 0.134], ["N", 0.6667, 0.6667, 0.134], ["N", 0.8333, 1.0, 0.134], ["N", 0.6667, 0.1667, 0.134], ["N", 0.8333, 0.5, 0.134], ["N", 0.0, 0.8333, 0.134], ["N", 1.0, 0.3333, 0.134], ["Ga", 0.1667, 0.6667, 0.1789], ["Ga", 0.3333, 1.0, 0.1789], ["Ga", 0.1667, 0.1667, 0.1789], ["Ga", 0.3333, 0.5, 0.1789], ["Ga", 0.5, 0.8333, 0.1789], ["Ga", 0.5, 0.3333, 0.1789], ["Ga", 0.6667, 0.6667, 0.1789], ["Ga", 0.8333, 1.0, 0.1789], ["Ga", 0.6667, 0.1667, 0.1789], ["Ga", 0.8333, 0.5, 0.1789], ["Ga", 0.0, 0.8333, 0.1789], ["Ga", 1.0, 0.3333, 0.1789], ["N", 0.0, 0.5, 0.1936], ["N", 0.1667, 0.8333, 0.1936], ["N", 0.0, 0.0, 0.1936], ["N", 0.1667, 0.3333, 0.1936], ["N", 0.3333, 0.6667, 0.1936], ["N", 0.3333, 0.1667, 0.1936], ["N", 0.5, 0.5, 0.1936], ["N", 0.6667, 0.8333, 0.1936], ["N", 0.5, 0.0, 0.1936], ["N", 0.6667, 0.3333, 0.1936], ["N", 0.8333, 0.6667, 0.1936], ["N", 0.8333, 0.1667, 0.1936], ["Ga", 0.0, 0.5, 0.2385], ["Ga", 0.1667, 0.8333, 0.2385], ["Ga", 0.0, 0.0, 0.2385], ["Ga", 0.1667, 0.3333, 0.2385], ["Ga", 0.3333, 0.6667, 0.2385], ["Ga", 0.3333, 0.1667, 0.2385], ["Ga", 0.5, 0.5, 0.2385], ["Ga", 0.6667, 0.8333, 0.2385], ["Ga", 0.5, 0.0, 0.2385], ["Ga", 0.6667, 0.3333, 0.2385], ["Ga", 0.8333, 0.6667, 0.2385], ["Ga", 0.8333, 0.1667, 0.2385], ["N", 0.1667, 0.6667, 0.2532], ["N", 0.3333, 1.0, 0.2532], ["N", 0.1667, 0.1667, 0.2532], ["N", 0.3333, 0.5, 0.2532], ["N", 0.5, 0.8333, 0.2532], ["N", 0.5, 0.3333, 0.2532], ["N", 0.6667, 0.6667, 0.2532], ["N", 0.8333, 1.0, 0.2532], ["N", 0.6667, 0.1667, 0.2532], ["N", 0.8333, 0.5, 0.2532], ["N", 0.0, 0.8333, 0.2532], ["N", 1.0, 0.3333, 0.2532], ["H", 0.3333, 1.0, 0.2767], ["H", 0.1667, 0.1667, 0.2767], ["H", 0.3333, 0.5, 0.2767], ["H", 0.5, 0.8333, 0.2767], ["H", 0.6667, 0.6667, 0.2767], ["H", 0.6667, 0.1667, 0.2767], ["H", 0.8333, 0.5, 0.2767], ["H", 0.0, 0.8333, 0.2767], ["H", 1.0, 0.3333, 0.2767], ["Ti", 0.6124, 0.2963, 0.7275], ["O", 0.0822, 0.1468, 0.7269], ["O", 0.632, 0.3191, 0.6872], ["O", 0.9772, 0.9191, 0.6874], ["O", 0.817, 0.4806, 0.8612], ["O", 0.1616, 0.6476, 0.8452], ["O", 0.4298, 0.2057, 0.7466], ["Ti", 0.3912, 0.2328, 0.8834], ["O", 0.1748, 0.4943, 0.9117], ["O", 0.8491, 0.3233, 0.9049], ["O", 0.4012, 0.4514, 0.801], ["O", 0.1149, 0.3053, 0.7877], ["Ti", 0.5119, 0.1205, 0.8297], ["O", 0.8333, 0.0455, 0.8124], ["Nb", 0.7375, 0.8403, 0.8263], ["O", 0.5248, 0.4062, 0.8607], ["Ti", 0.2772, 0.4529, 0.7745], ["O", 0.2064, 0.9867, 0.7347], ["O", 0.3674, 0.1384, 0.8495], ["O", 0.8848, 0.7779, 0.7398], ["Ti", 0.5362, 0.3824, 0.9386], ["O", 0.8471, 0.8565, 0.9112], ["O", 0.6972, 0.5844, 0.785], ["Ti", 0.1856, 0.1779, 0.9355], ["O", 0.9532, 0.38, 0.8199], ["O", 0.5033, 0.684, 0.9084], ["Ti", 0.0834, 0.5634, 0.8098], ["O", 0.9634, 0.2462, 0.8623], ["O", 0.9744, 0.6272, 0.794], ["Ti", 0.9681, 0.8219, 0.9348], ["O", 0.6196, 0.1409, 0.7347], ["Ti", 0.6542, 0.1687, 0.9325], ["O", 0.049, 0.6799, 0.7361], ["Ti", 0.8453, 0.3283, 0.859], ["O", 0.178, 0.3517, 0.6846], ["O", 0.4157, 0.6228, 0.7446], ["Ti", 0.8014, 0.7921, 0.7034], ["O", 0.2406, 0.5913, 0.7891], ["Nb", 0.3527, 0.5354, 0.9299], ["O", 0.524, 0.23, 0.9094], ["Ti", 0.483, 0.7865, 0.7647], ["O", 0.2781, 0.7839, 0.9044], ["O", 0.3147, 0.1791, 0.6862], ["O", 0.7028, 0.88, 0.8647], ["Ti", 0.2562, 0.8178, 0.8641], ["O", 0.8338, 0.2183, 0.9583], ["O", 0.6616, 0.523, 0.9144], ["O", 0.3615, 0.3669, 0.9123], ["O", 0.3194, 0.3695, 0.7379], ["O", 0.5374, 0.0527, 0.9592], ["Nb", 0.9955, 0.2051, 0.8225], ["O", 0.8638, 0.1775, 0.74], ["O", 0.8488, 0.7114, 0.9616], ["Ti", 0.0176, 0.2604, 0.717], ["O", 0.6697, 0.0309, 0.9111], ["O", 0.5668, 0.0084, 0.6836], ["O", 0.1447, 0.8106, 0.9589], ["O", 0.6548, 0.3378, 0.9595], ["Ti", 0.137, 0.682, 0.9311], ["Nb", 0.9967, 0.3335, 0.9286], ["Ti", 0.0685, 0.8378, 0.7168], ["O", 0.5809, 0.7899, 0.8011], ["O", 0.0017, 0.6972, 0.9118], ["O", 0.9874, 0.4872, 0.6844], ["O", 0.5107, 0.0611, 0.7914], ["O", 0.6905, 0.6488, 0.8423], ["O", 0.8666, 0.1603, 0.6849], ["Ti", 0.1091, 0.967, 0.8252], ["O", 0.7625, 0.4468, 0.7445], ["Nb", 0.7006, 0.0478, 0.7144], ["Nb", 0.6785, 0.8642, 0.9128], ["O", 0.0259, 0.1903, 0.9189], ["O", 0.4775, 0.5267, 0.6849], ["Ti", 0.5643, 0.4643, 0.8138], ["O", 0.1106, 0.1322, 0.8338], ["O", 0.3682, 0.856, 0.754], ["O", 0.6974, 0.8613, 0.6863], ["O", 0.2193, 0.1046, 0.9028], ["Ti", 0.8498, 0.6127, 0.7646], ["Ti", 0.365, 0.0149, 0.7658], ["O", 0.1317, 0.4583, 0.7315], ["O", 0.1479, 0.7888, 0.6853], ["Ti", 0.1218, 0.5999, 0.7089], ["O", 0.2313, 0.9793, 0.7946], ["O", 0.1844, 0.3501, 0.9584], ["O", 0.0304, 0.5052, 0.9567], ["O", 0.5638, 0.3079, 0.81], ["O", 0.7883, 0.6487, 0.6836], ["O", 0.2946, 0.6415, 0.6873], ["O", 0.4875, 0.5071, 0.96], ["O", 0.4192, 0.9364, 0.8469], ["Ti", 0.6986, 0.5373, 0.8734], ["Ti", 0.2661, 0.1837, 0.724], ["O", 0.349, 0.2165, 0.9594], ["O", 0.9219, 0.8662, 0.8162], ["O", 0.67, 0.8539, 0.9556], ["O", 0.6799, 0.1883, 0.8498], ["O", 0.3319, 0.6493, 0.9592], ["Ti", 0.3345, 0.5025, 0.7073], ["O", 0.1328, 0.8803, 0.8572], ["O", 0.641, 0.8957, 0.7422], ["O", 0.0563, 0.0079, 0.9577]]}, "structure_after_r2scan": {"lattice_angstrom": [[9.567, 5.524, 0.0], [-9.567, 5.524, 0.0], [0.0, 0.0, 43.551]], "sites_fractional": [["Ga", 0.9965, 0.495, 0.6422], ["Ga", 0.1661, 0.8274, 0.6433], ["Ga", 0.9966, 0.9888, 0.6454], ["Ga", 0.1666, 0.3314, 0.6435], ["Ga", 0.3286, 0.6618, 0.6443], ["Ga", 0.3318, 0.1671, 0.6449], ["Ga", 0.4987, 0.5007, 0.6437], ["Ga", 0.6653, 0.833, 0.6444], ["Ga", 0.506, 0.0006, 0.6451], ["Ga", 0.6626, 0.3296, 0.6455], ["Ga", 0.8284, 0.6603, 0.6421], ["Ga", 0.8372, 0.1646, 0.6437], ["N", 0.1647, 0.6621, 0.6284], ["N", 0.3356, 0.9995, 0.6315], ["N", 0.1608, 0.1592, 0.6304], ["N", 0.3316, 0.4983, 0.6286], ["N", 0.4967, 0.8289, 0.6302], ["N", 0.4978, 0.3327, 0.6298], ["N", 0.664, 0.6666, 0.6287], ["N", 0.8349, 0.9963, 0.6295], ["N", 0.6706, 0.1679, 0.6296], ["N", 0.8287, 0.4942, 0.6293], ["N", 0.9993, 0.8269, 0.6289], ["N", 0.0005, 0.3309, 0.6287], ["Ga", 0.1668, 0.6661, 0.5842], ["Ga", 0.3343, 0.0004, 0.5855], ["Ga", 0.1654, 0.1654, 0.5852], ["Ga", 0.3332, 0.5001, 0.5844], ["Ga", 0.4995, 0.8325, 0.5851], ["Ga", 0.5, 0.3336, 0.585], ["Ga", 0.6658, 0.6669, 0.5844], ["Ga", 0.8339, 0.9995, 0.5848], ["Ga", 0.6675, 0.1674, 0.585], ["Ga", 0.8322, 0.4987, 0.5845], ["Ga", 1.0, 0.8329, 0.5844], ["Ga", 0.0002, 0.3328, 0.5843], ["N", 0.0, 0.5, 0.5699], ["N", 0.1667, 0.8333, 0.5699], ["N", 0.0, 0.0, 0.5699], ["N", 0.1667, 0.3333, 0.5699], ["N", 0.3333, 0.6667, 0.5699], ["N", 0.3333, 0.1667, 0.5699], ["N", 0.5, 0.5, 0.5699], ["N", 0.6667, 0.8333, 0.5699], ["N", 0.5, 0.0, 0.5699], ["N", 0.6667, 0.3333, 0.5699], ["N", 0.8333, 0.6667, 0.5699], ["N", 0.8333, 0.1667, 0.5699], ["Ga", 0.0, 0.5, 0.525], ["Ga", 0.1667, 0.8333, 0.525], ["Ga", 0.0, 0.0, 0.525], ["Ga", 0.1667, 0.3333, 0.525], ["Ga", 0.3333, 0.6667, 0.525], ["Ga", 0.3333, 0.1667, 0.525], ["Ga", 0.5, 0.5, 0.525], ["Ga", 0.6667, 0.8333, 0.525], ["Ga", 0.5, 0.0, 0.525], ["Ga", 0.6667, 0.3333, 0.525], ["Ga", 0.8333, 0.6667, 0.525], ["Ga", 0.8333, 0.1667, 0.525], ["N", 0.1667, 0.6667, 0.5103], ["N", 0.3333, 1.0, 0.5103], ["N", 0.1667, 0.1667, 0.5103], ["N", 0.3333, 0.5, 0.5103], ["N", 0.5, 0.8333, 0.5103], ["N", 0.5, 0.3333, 0.5103], ["N", 0.6667, 0.6667, 0.5103], ["N", 0.8333, 1.0, 0.5103], ["N", 0.6667, 0.1667, 0.5103], ["N", 0.8333, 0.5, 0.5103], ["N", 0.0, 0.8333, 0.5103], ["N", 1.0, 0.3333, 0.5103], ["Ga", 0.1667, 0.6667, 0.4653], ["Ga", 0.3333, 1.0, 0.4653], ["Ga", 0.1667, 0.1667, 0.4653], ["Ga", 0.3333, 0.5, 0.4653], ["Ga", 0.5, 0.8333, 0.4653], ["Ga", 0.5, 0.3333, 0.4653], ["Ga", 0.6667, 0.6667, 0.4653], ["Ga", 0.8333, 1.0, 0.4653], ["Ga", 0.6667, 0.1667, 0.4653], ["Ga", 0.8333, 0.5, 0.4653], ["Ga", 0.0, 0.8333, 0.4653], ["Ga", 1.0, 0.3333, 0.4653], ["N", 0.0, 0.5, 0.4506], ["N", 0.1667, 0.8333, 0.4506], ["N", 0.0, 0.0, 0.4506], ["N", 0.1667, 0.3333, 0.4506], ["N", 0.3333, 0.6667, 0.4506], ["N", 0.3333, 0.1667, 0.4506], ["N", 0.5, 0.5, 0.4506], ["N", 0.6667, 0.8333, 0.4506], ["N", 0.5, 0.0, 0.4506], ["N", 0.6667, 0.3333, 0.4506], ["N", 0.8333, 0.6667, 0.4506], ["N", 0.8333, 0.1667, 0.4506], ["Ga", 0.0, 0.5, 0.4057], ["Ga", 0.1667, 0.8333, 0.4057], ["Ga", 0.0, 0.0, 0.4057], ["Ga", 0.1667, 0.3333, 0.4057], ["Ga", 0.3333, 0.6667, 0.4057], ["Ga", 0.3333, 0.1667, 0.4057], ["Ga", 0.5, 0.5, 0.4057], ["Ga", 0.6667, 0.8333, 0.4057], ["Ga", 0.5, 0.0, 0.4057], ["Ga", 0.6667, 0.3333, 0.4057], ["Ga", 0.8333, 0.6667, 0.4057], ["Ga", 0.8333, 0.1667, 0.4057], ["N", 0.1667, 0.6667, 0.391], ["N", 0.3333, 1.0, 0.391], ["N", 0.1667, 0.1667, 0.391], ["N", 0.3333, 0.5, 0.391], ["N", 0.5, 0.8333, 0.391], ["N", 0.5, 0.3333, 0.391], ["N", 0.6667, 0.6667, 0.391], ["N", 0.8333, 1.0, 0.391], ["N", 0.6667, 0.1667, 0.391], ["N", 0.8333, 0.5, 0.391], ["N", 0.0, 0.8333, 0.391], ["N", 1.0, 0.3333, 0.391], ["H", 0.3333, 1.0, 0.3676], ["H", 0.1667, 0.1667, 0.3676], ["H", 0.3333, 0.5, 0.3676], ["H", 0.5, 0.8333, 0.3676], ["H", 0.6667, 0.6667, 0.3676], ["H", 0.6667, 0.1667, 0.3676], ["H", 0.8333, 0.5, 0.3676], ["H", 0.0, 0.8333, 0.3676], ["H", 1.0, 0.3333, 0.3676], ["Ga", 0.0033, 0.5015, 0.9979], ["Ga", 0.166, 0.8344, 0.0005], ["Ga", 0.006, 0.0023, 0.9998], ["Ga", 0.1702, 0.3387, 0.0002], ["Ga", 0.334, 0.6691, 0.0012], ["Ga", 0.336, 0.173, 0.0003], ["Ga", 0.4984, 0.5044, 0.0023], ["Ga", 0.6683, 0.837, 0.9981], ["Ga", 0.503, 0.0061, 0.0002], ["Ga", 0.6681, 0.3357, 0.0015], ["Ga", 0.8347, 0.6706, 0.0026], ["Ga", 0.8345, 0.1729, 0.9994], ["N", 0.1668, 0.6681, 0.0147], ["N", 0.3337, 0.0033, 0.0138], ["N", 0.1681, 0.1708, 0.015], ["N", 0.333, 0.5035, 0.0162], ["N", 0.5022, 0.8378, 0.014], ["N", 0.5026, 0.3385, 0.0157], ["N", 0.6667, 0.6715, 0.015], ["N", 0.8371, 0.0045, 0.0126], ["N", 0.6695, 0.1705, 0.0159], ["N", 0.8376, 0.5029, 0.014], ["N", 0.0028, 0.8373, 0.0161], ["N", 0.0022, 0.3365, 0.0144], ["Ga", 0.1662, 0.6663, 0.0594], ["Ga", 0.3334, 0.0004, 0.0592], ["Ga", 0.1667, 0.1673, 0.0595], ["Ga", 0.3327, 0.5, 0.0603], ["Ga", 0.5006, 0.834, 0.0591], ["Ga", 0.5002, 0.3338, 0.06], ["Ga", 0.6664, 0.6677, 0.0598], ["Ga", 0.834, 0.0008, 0.0585], ["Ga", 0.6673, 0.167, 0.06], ["Ga", 0.8346, 0.5002, 0.0593], ["Ga", 0.001, 0.8345, 0.0602], ["Ga", 0.0003, 0.334, 0.0591], ["N", 0.0, 0.5, 0.0743], ["N", 0.1667, 0.8333, 0.0743], ["N", 0.0, 0.0, 0.0743], ["N", 0.1667, 0.3333, 0.0743], ["N", 0.3333, 0.6667, 0.0743], ["N", 0.3333, 0.1667, 0.0743], ["N", 0.5, 0.5, 0.0743], ["N", 0.6667, 0.8333, 0.0743], ["N", 0.5, 0.0, 0.0743], ["N", 0.6667, 0.3333, 0.0743], ["N", 0.8333, 0.6667, 0.0743], ["N", 0.8333, 0.1667, 0.0743], ["Ga", 0.0, 0.5, 0.1193], ["Ga", 0.1667, 0.8333, 0.1193], ["Ga", 0.0, 0.0, 0.1193], ["Ga", 0.1667, 0.3333, 0.1193], ["Ga", 0.3333, 0.6667, 0.1193], ["Ga", 0.3333, 0.1667, 0.1193], ["Ga", 0.5, 0.5, 0.1193], ["Ga", 0.6667, 0.8333, 0.1193], ["Ga", 0.5, 0.0, 0.1193], ["Ga", 0.6667, 0.3333, 0.1193], ["Ga", 0.8333, 0.6667, 0.1193], ["Ga", 0.8333, 0.1667, 0.1193], ["N", 0.1667, 0.6667, 0.134], ["N", 0.3333, 1.0, 0.134], ["N", 0.1667, 0.1667, 0.134], ["N", 0.3333, 0.5, 0.134], ["N", 0.5, 0.8333, 0.134], ["N", 0.5, 0.3333, 0.134], ["N", 0.6667, 0.6667, 0.134], ["N", 0.8333, 1.0, 0.134], ["N", 0.6667, 0.1667, 0.134], ["N", 0.8333, 0.5, 0.134], ["N", 0.0, 0.8333, 0.134], ["N", 1.0, 0.3333, 0.134], ["Ga", 0.1667, 0.6667, 0.1789], ["Ga", 0.3333, 1.0, 0.1789], ["Ga", 0.1667, 0.1667, 0.1789], ["Ga", 0.3333, 0.5, 0.1789], ["Ga", 0.5, 0.8333, 0.1789], ["Ga", 0.5, 0.3333, 0.1789], ["Ga", 0.6667, 0.6667, 0.1789], ["Ga", 0.8333, 1.0, 0.1789], ["Ga", 0.6667, 0.1667, 0.1789], ["Ga", 0.8333, 0.5, 0.1789], ["Ga", 0.0, 0.8333, 0.1789], ["Ga", 1.0, 0.3333, 0.1789], ["N", 0.0, 0.5, 0.1936], ["N", 0.1667, 0.8333, 0.1936], ["N", 0.0, 0.0, 0.1936], ["N", 0.1667, 0.3333, 0.1936], ["N", 0.3333, 0.6667, 0.1936], ["N", 0.3333, 0.1667, 0.1936], ["N", 0.5, 0.5, 0.1936], ["N", 0.6667, 0.8333, 0.1936], ["N", 0.5, 0.0, 0.1936], ["N", 0.6667, 0.3333, 0.1936], ["N", 0.8333, 0.6667, 0.1936], ["N", 0.8333, 0.1667, 0.1936], ["Ga", 0.0, 0.5, 0.2385], ["Ga", 0.1667, 0.8333, 0.2385], ["Ga", 0.0, 0.0, 0.2385], ["Ga", 0.1667, 0.3333, 0.2385], ["Ga", 0.3333, 0.6667, 0.2385], ["Ga", 0.3333, 0.1667, 0.2385], ["Ga", 0.5, 0.5, 0.2385], ["Ga", 0.6667, 0.8333, 0.2385], ["Ga", 0.5, 0.0, 0.2385], ["Ga", 0.6667, 0.3333, 0.2385], ["Ga", 0.8333, 0.6667, 0.2385], ["Ga", 0.8333, 0.1667, 0.2385], ["N", 0.1667, 0.6667, 0.2532], ["N", 0.3333, 1.0, 0.2532], ["N", 0.1667, 0.1667, 0.2532], ["N", 0.3333, 0.5, 0.2532], ["N", 0.5, 0.8333, 0.2532], ["N", 0.5, 0.3333, 0.2532], ["N", 0.6667, 0.6667, 0.2532], ["N", 0.8333, 1.0, 0.2532], ["N", 0.6667, 0.1667, 0.2532], ["N", 0.8333, 0.5, 0.2532], ["N", 0.0, 0.8333, 0.2532], ["N", 1.0, 0.3333, 0.2532], ["H", 0.3333, 1.0, 0.2767], ["H", 0.1667, 0.1667, 0.2767], ["H", 0.3333, 0.5, 0.2767], ["H", 0.5, 0.8333, 0.2767], ["H", 0.6667, 0.6667, 0.2767], ["H", 0.6667, 0.1667, 0.2767], ["H", 0.8333, 0.5, 0.2767], ["H", 0.0, 0.8333, 0.2767], ["H", 1.0, 0.3333, 0.2767], ["Ti", 0.6133, 0.2982, 0.7273], ["O", 0.0812, 0.149, 0.7286], ["O", 0.6306, 0.3158, 0.687], ["O", 0.9794, 0.9194, 0.6877], ["O", 0.8061, 0.4908, 0.8631], ["O", 0.1695, 0.6388, 0.843], ["O", 0.4307, 0.2106, 0.7466], ["Ti", 0.3818, 0.2381, 0.8827], ["O", 0.1718, 0.4906, 0.9109], ["O", 0.8311, 0.3229, 0.9076], ["O", 0.4211, 0.4648, 0.7992], ["O", 0.1294, 0.3711, 0.7982], ["Ti", 0.5088, 0.1245, 0.831], ["O", 0.8488, 0.0722, 0.8204], ["Nb", 0.7471, 0.8566, 0.8278], ["O", 0.5207, 0.4159, 0.8608], ["Ti", 0.297, 0.4723, 0.7749], ["O", 0.2088, 0.9905, 0.7345], ["O", 0.3583, 0.141, 0.8483], ["O", 0.8897, 0.775, 0.7398], ["Ti", 0.528, 0.3734, 0.9384], ["O", 0.8398, 0.8438, 0.9108], ["O", 0.7235, 0.589, 0.787], ["Ti", 0.1774, 0.1727, 0.9356], ["O", 0.9357, 0.3792, 0.8245], ["O", 0.4991, 0.6794, 0.9084], ["Ti", 0.1008, 0.5455, 0.8082], ["O", 0.9812, 0.2836, 0.8708], ["O", 0.9957, 0.6092, 0.7912], ["Ti", 0.9643, 0.8148, 0.935], ["O", 0.6198, 0.1443, 0.7357], ["Ti", 0.6589, 0.1655, 0.9335], ["O", 0.0529, 0.6813, 0.7353], ["Ti", 0.8348, 0.3419, 0.8618], ["O", 0.1793, 0.352, 0.6853], ["O", 0.4226, 0.6267, 0.7436], ["Ti", 0.8033, 0.7895, 0.7039], ["O", 0.2883, 0.6304, 0.7886], ["Nb", 0.3495, 0.5329, 0.9303], ["O", 0.5107, 0.2324, 0.9083], ["Ti", 0.4702, 0.784, 0.7669], ["O", 0.2722, 0.7752, 0.9033], ["O", 0.3128, 0.1808, 0.6864], ["O", 0.6971, 0.8808, 0.8662], ["Ti", 0.2539, 0.8104, 0.8629], ["O", 0.8285, 0.2127, 0.9578], ["O", 0.6521, 0.5237, 0.9162], ["O", 0.3519, 0.3652, 0.9118], ["O", 0.3169, 0.3717, 0.7392], ["O", 0.5329, 0.0478, 0.9592], ["Nb", 0.007, 0.2329, 0.8309], ["O", 0.8634, 0.1792, 0.7407], ["O", 0.8457, 0.7039, 0.9616], ["Ti", 0.0154, 0.2618, 0.7175], ["O", 0.6707, 0.0279, 0.9118], ["O", 0.5642, 0.0072, 0.6845], ["O", 0.1428, 0.8078, 0.9585], ["O", 0.6477, 0.3324, 0.9593], ["Ti", 0.1341, 0.6771, 0.931], ["Nb", 0.9933, 0.3287, 0.9251], ["Ti", 0.0727, 0.8407, 0.7163], ["O", 0.5992, 0.8087, 0.8007], ["O", 0.9981, 0.6916, 0.9118], ["O", 0.9899, 0.4849, 0.6846], ["O", 0.5088, 0.0648, 0.7926], ["O", 0.6933, 0.6601, 0.8423], ["O", 0.867, 0.1585, 0.6855], ["Ti", 0.1257, 0.9897, 0.8279], ["O", 0.7693, 0.4485, 0.7431], ["Nb", 0.6971, 0.0463, 0.7155], ["Nb", 0.6752, 0.8587, 0.9132], ["O", 0.0103, 0.1747, 0.9205], ["O", 0.4789, 0.5225, 0.6851], ["Ti", 0.5815, 0.4755, 0.8143], ["O", 0.1253, 0.1595, 0.8369], ["O", 0.3691, 0.8642, 0.7537], ["O", 0.699, 0.8579, 0.6867], ["O", 0.2114, 0.1049, 0.902], ["Ti", 0.8671, 0.6099, 0.764], ["Ti", 0.367, 0.0233, 0.7664], ["O", 0.1322, 0.4607, 0.7328], ["O", 0.1518, 0.7911, 0.685], ["Ti", 0.1244, 0.5992, 0.7088], ["O", 0.2311, 0.9927, 0.7949], ["O", 0.1771, 0.3454, 0.9576], ["O", 0.025, 0.4989, 0.9554], ["O", 0.5702, 0.3138, 0.8116], ["O", 0.7921, 0.6481, 0.6837], ["O", 0.296, 0.6397, 0.6872], ["O", 0.4761, 0.5002, 0.96], ["O", 0.4168, 0.9385, 0.8474], ["Ti", 0.6891, 0.5493, 0.8753], ["Ti", 0.2643, 0.1855, 0.7242], ["O", 0.3417, 0.2111, 0.9591], ["O", 0.9367, 0.8917, 0.8193], ["O", 0.6672, 0.847, 0.956], ["O", 0.6723, 0.194, 0.8532], ["O", 0.3259, 0.6481, 0.959], ["Ti", 0.3377, 0.5033, 0.7073], ["O", 0.1359, 0.8786, 0.8568], ["O", 0.6306, 0.8953, 0.7422], ["O", 0.0512, 0.0018, 0.9578]]}, "definitions": "The barrier for holes is the channel's valence edge less the insulator's, and that for electrons is the insulator's conduction edge less the channel's. By our own rule, the glass's valence edge passes over one filled level for every 20 anions, which in oxides usually puts it 0.2 to 0.7 eV under the highest, and with nitrogen can put it further. Its conduction edge passes over up to as many empty levels that are spread over fewer than ten atoms.", "run_times": ["r²SCAN and HSE06 on the channel's crystal (4 atoms): 11 s on 16 vCPUs (Intel Xeon).", "melt, quench and vibrations of the glass with PET-MAD, 6 runs (93 atoms): 1,350 to 1,424 s each on 4 vCPUs (AMD EPYC).", "r²SCAN relaxation of the glass in the DFT code, 6 runs (93 atoms): 85 to 488 s each on 16 vCPUs (AMD EPYC, Intel Xeon).", "levels of the glass in the DFT code, once with HSE06 and twice with dielectric-dependent PBE0, 6 runs (93 atoms): 209 to 400 s each on 16 vCPUs (AMD EPYC, Intel Xeon).", "melt and quench of the insulator on the channel with PET-MAD, 10 runs (270 atoms): 705 to 1,493 s each on 16 vCPUs (AMD EPYC, Intel Xeon).", "r²SCAN relaxation of the stack in the DFT code, 10 runs (360 atoms): 375 to 621 s each on 16 vCPUs (AMD EPYC, Intel Xeon)."]}